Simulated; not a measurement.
{"formula": "Cu2Ga2SeS3", "space_group": "C2", "property": "surface energy and band edges", "of": {"face": "(2 0 -1)", "terminations": ["S, with Ga at 0.57 Å beneath it as cut", "Cu, with S at 0.50 Å beneath it as cut"]}, "method": {"name": "r²SCAN on a slab, with HSE06 for the band edges that are marked so", "program": "dft", "known_error": "In our tests on ten faces, ionisation energies were on average 0.4 eV off in HSE06 and 0.8 in r²SCAN, and up to 1.1 and 1.7 too low (MgO), and seven faces' affinities 0.3 and 0.4 eV off on average, and up to 0.9 and 1.2; the surface energy is untested."}, "notes": ["The cut breaks 6.2 Cu–S (2.29 Å), 3.1 Cu–Se (2.43 Å) and 3.1 Ga–S (2.30 Å) bonds per nm², for the two new faces together.", "The slab's two sides differ, so its energy and stress are their means, and any pair of numbers is in the order of the terminations.", "The slab is bare and stoichiometric. A learned potential (PET-OMat) chose its cut and starting positions, from which r²SCAN relaxed it, with its middle held. A reconstruction may have been missed.", "The remaining notes are on the crystal's structure and ground state.", "r²SCAN puts Cu's and Ag's filled d levels too high, so such a compound's gap is typically 0.6 to 1.1 eV too narrow, and can close."], "structure": {"cell": {"a": 11.926, "b": 5.38, "c": 5.397, "beta": 116.67}, "sites": [["Cu", "4c", 0.1324, 0, 0.8679], ["Ga", "4c", 0.1267, 0.4804, 0.3825], ["Se", "2a", 0, 0.7444, 0], ["S", "2b", 0, 0.2353, 0.5], ["S", "4c", 0.2498, 0.2355, 0.2522]], "relaxed_in": "r²SCAN", "starting_structure": "a calculated one from the Open Quantum Materials Database", "slab": {"atoms": 40, "thickness_A": 24.0, "surface_cell": {"a": 5.38, "b": 6.56, "gamma": 65.8}}}, "values": {"mean_surface_energy_J_per_m2": 0.54, "ionisation_energy_eV": [5.35, 5.17], "electron_affinity_eV": [4.27, 4.09], "ionisation_energy_hse06_eV": [5.95, 5.79], "electron_affinity_hse06_eV": [4.01, 3.85], "mean_tensile_surface_stress_averaged_over_directions_N_per_m": -0.2, "outer_atoms_move_out_from_slab_middle_A": [{"S": -0.09}, {"Cu": -0.76}]}, "ground_state": {"method": "r²SCAN", "program": "dft", "energy_above_hull_meV_per_atom": 5, "magnetic_order": "none"}, "run_times": {"this_property": ["The learned potential PET-OMat, first guess at the structure, which DFT may not use (8 atoms): 13 s on 4 vCPUs (AMD EPYC).", "The learned potential PET-OMat, screening and relaxations of candidate slabs, 3 runs (at most 128 atoms): from 45 s (1 face) to 4.9 min (15 faces) on 16 vCPUs, summing to 6.6 min.", "r²SCAN single point, 9 runs (16 k-points, cell with vacuum): from 20 s (24 atoms) to 40 s (40 atoms) on 16 vCPUs (AMD EPYC), summing to 4.6 min.", "r²SCAN single point, 10 runs: from 12 s (8 atoms, 80 k-points) to 78 s (24 atoms, 16 k-points, cell with vacuum) on 4 vCPUs, summing to 5.4 min.", "r²SCAN relaxation in a fixed cell, 3 runs (24 atoms, 9 k-points, cell with vacuum): from 34 s to 78 s (both of those: 5 steps) on 4 vCPUs (Intel Xeon), summing to 2.8 min.", "r²SCAN relaxation in a fixed cell, 5 runs (9 k-points, cell with vacuum): from 19 s (24 atoms, 4 steps) to 43 s (40 atoms, 6 steps) on 16 vCPUs (AMD EPYC), summing to 2.7 min.", "r²SCAN single point with band energies, 4 runs (40 atoms, 16 k-points, cell with vacuum): from 57 s to 72 s (both of those: bands at 20 k-points) on 16 vCPUs (AMD EPYC), summing to 4.4 min.", "r²SCAN single point with band energies, 2 runs (8 atoms, bands at 1 k-point): 11 s (5×5×5 k-mesh) and 11 s (48 k-points) on 4 vCPUs (AMD EPYC).", "HSE06 single point (8 atoms, 5×5×5 k-mesh): 23 s on 16 vCPUs (AMD EPYC).", "HSE06 single point, 4 runs (24 atoms, cell with vacuum): from 4.2 min (4 k-points) to 6.2 min (6 k-points) on 16 vCPUs (AMD EPYC), summing to 21 min.", "Together these used 11 vCPU-hours.", "These runs were for 4 cuts of its faces together."]}}